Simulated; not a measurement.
{"film": "porous organosilicate glass (SiCOH) with two methyl groups to three Si", "gas": "H₂", "method": "Plane-wave PAW DFT in VASP 6.6.1, at Γ, in fixed periodic cells with one neutral molecule or atom of the gas. The learned potential PET-MAD-S 1.6, with D3, proposed the sites and paths, and chose the optimiser's steps. Any structure here was then relaxed on r²SCAN+rVV10's own forces, with a cutoff of 400 eV and VASP's standard PAW datasets for most non-metals. Those settings also gave the vibrations, and leave multiple bonds such as N₂'s about 1% too long. Energies are single points at those structures, with more accurate datasets and a cutoff of 600 eV, in r²SCAN+rVV10, rev-vdW-DF2, PBE0-D3(BJ) and r²SCAN. The last lacks long-range dispersion, and any of them may prefer another site or path than the first's. Spin is assumed to be absent. Energies have no zero-point or thermal term, unless they say so.", "cells": "The film is modelled by 5 periodic cells, with no surface, which were chosen from 12 for a low energy and a wide gap. Each was built from chosen groups, with no dangling bond, by Wooten, Winer and Weaire's bond switching on our own rough springs, at a chosen 1.12 g/cm³ and around a pore about 1 nm wide, so its chemistry is assumed, and a deposited film has more defects. The learned potential PET-MAD-S 1.6 then relaxed each, with or without a brief anneal, and kept whichever of 50 or more local disturbances lowered it, and r²SCAN+rVV10 relaxed it to zero stress. This case tried 5 of them, with their atoms relaxed again in VASP.", "check_against_measurements": "This case has no verdict of its own. r²SCAN+rVV10's medians, with zero-point energy, were compared with measurements by marks that were set beforehand. For He, Ne, H₂, O₂, Ar and N₂ in plain, melt-quenched amorphous SiO₂ they're 0.07 eV from silica glass's heats of solution on average, and five bind too strongly. That passes the mark of 0.1 eV, but is 64% of their mean size, so it shows little more than that they're small. SiO₂ of ordinary density that was built by bond switching does the same.", "known_errors": "These are in r²SCAN+rVV10, with percentages of the values' mean size. A case's cells scatter by 0.12 eV (33%) on average, as a standard deviation, so a median of five is itself rough. In cells of 22 films, nearly all of light elements, eight k-points, relaxing at the final settings, or single points in a second code (our DFT code) each moved the value by at most 0.006 eV (under 2%) on average, as did eight copies of the cell with one molecule, in the learned potential. A harder search from another seed found a site more than 0.05 eV lower in 1 of 30 cells, by 0.38 eV (57% of that one).", "film_alone": {"atoms_in_a_cell": {"Si": 27, "C": 18, "O": 45, "H": 54}, "density_g_per_cm3": 1.32, "median_gap_at_Γ_eV": {"r²SCAN+rVV10": 6.24, "rev-vdW-DF2": 5.26, "PBE0-D3(BJ)": 7.77, "r²SCAN": 6.38}}, "definitions": "A cell's energy of solution is that of moving one molecule or atom from the vacuum to the lowest site found in that cell, and is negative where it binds. The gas has to stay whole, with no new covalent bond, though it may bind to a metal's ion, and H₂O, NH₃, HF and H₂ to any cation. The potential relaxed it from dozens of starts in each cell, and r²SCAN+rVV10 from the lowest few of those. A real film also has rare sites that cells so small lack, which could hold the first of a gas more tightly. The gas's vibrations are harmonic, with the film held. One whose force constant is negative or under 0.05 eV/Å² is listed as soft, and is raised to that wherever it's used. The film's strain energy is that of its atoms as they stand, with the gas taken away, minus the relaxed film's. Two of the film's atoms count as bonded up to 0.33 Å beyond their covalent radii's sum, but not a metal to a metal, Si or Ge, nor two cations that only share an edge. A bond is listed as broken or made only if their distance also changes by more than 0.5 Å.", "cells_with_a_value": 5, "free_gas_in_r²SCAN+rVV10": {"bonds_Å": [0.742], "wavenumbers_per_cm": [4400]}, "median_energy_of_solution_eV": {"r²SCAN+rVV10": -0.09, "rev-vdW-DF2": -0.1, "PBE0-D3(BJ)": -0.12, "r²SCAN": -0.03}, "methods_with_dispersion_agree": {"on_the_sign": true, "spread_eV": 0.03, "as_a_percent_of_r²SCAN+rVV10's": 33}, "r²SCAN+rVV10's_median_with_the_gas's_zero-point_energy_eV": -0.04, "by_cell": {"cell 1": {"energy_above_the_free_gas_eV": {"r²SCAN+rVV10": -0.1, "rev-vdW-DF2": -0.1, "PBE0-D3(BJ)": -0.12, "r²SCAN": -0.03}, "r²SCAN+rVV10": {"zero-point_energy_above_the_free_gas's_eV": 0.05, "gas's_wavenumbers_per_cm": ["soft", 150, 170, 200, 250, 4380], "gas's_bonds_Å": [0.745], "nearest_contacts_Å": "H···H 2.68, H···H 2.84, H···O 2.84, H···O 2.92, H···O 2.97, H···O 3.00", "gas's_Bader_charge": 0.0, "from_its_centre_to_the_untouched_film's_nearest_atom_Å": 2.78, "film's_largest_move_Å": "H 0.09", "film's_strain_energy_eV": 0.0, "film's_bonds_changed": "none", "gas's_atoms_from_its_centre_Å": "H 0.08 0.30 -0.21; H -0.08 -0.30 0.21", "film's_atoms_within_4_Å_of_that_centre": "H -1.43 2.32 0.69; H -2.56 0.27 -1.25; O 1.99 1.76 1.45; O 1.09 -2.81 0.83; O 2.23 -0.82 2.04; O -0.42 -1.25 -2.87; O -0.23 1.38 -2.96; O 2.14 -1.22 -2.23; Si -1.19 0.11 -3.27; Si 2.35 0.68 2.61; Si 0.91 -2.15 -2.73; Si 2.53 -2.22 1.29; C -2.76 0.26 -2.32; C -2.36 2.90 0.60; O 0.61 -3.36 -1.70; H -1.91 -3.31 0.16; O 2.23 2.11 -2.35; H -2.84 2.63 -0.35; O 1.02 3.75 0.07; Si 0.44 -3.91 -0.18; O 3.77 0.48 -1.03; O 3.44 -1.94 -0.04; Si 3.54 -1.08 -1.41"}}, "cell 2": {"energy_above_the_free_gas_eV": {"r²SCAN+rVV10": -0.1, "rev-vdW-DF2": -0.11, "PBE0-D3(BJ)": -0.12, "r²SCAN": -0.04}, "r²SCAN+rVV10": {"zero-point_energy_above_the_free_gas's_eV": 0.05, "gas's_wavenumbers_per_cm": ["soft", "soft", 160, 180, 280, 4350], "gas's_bonds_Å": [0.746], "nearest_contacts_Å": "H···O 2.78, H···O 2.85, H···H 2.91, H···H 2.94, H···O 3.09, H···O 3.13", "gas's_Bader_charge": 0.0, "from_its_centre_to_the_untouched_film's_nearest_atom_Å": 3.04, "film's_largest_move_Å": "H 0.05", "film's_strain_energy_eV": 0.0, "film's_bonds_changed": "none", "gas's_atoms_from_its_centre_Å": "H 0.32 -0.18 0.06; H -0.32 0.18 -0.06", "film's_atoms_within_4_Å_of_that_centre": "H 0.20 -0.64 2.96; H -1.72 1.35 2.21; O -1.93 2.14 -1.18; O 3.04 -0.53 -0.73; O -0.11 3.28 0.34; O 2.86 0.30 1.74; O 1.23 2.28 2.36; H 1.22 -0.71 -3.22; Si 3.62 0.53 0.33; Si -0.06 3.14 1.96; Si 2.03 0.99 2.95; C 0.90 -0.24 3.70; Si -1.20 3.53 -0.83; O -3.61 0.15 -1.26; C -1.62 2.37 2.58; O 3.36 2.03 -0.17"}}, "cell 3": {"energy_above_the_free_gas_eV": {"r²SCAN+rVV10": -0.08, "rev-vdW-DF2": -0.1, "PBE0-D3(BJ)": -0.11, "r²SCAN": -0.02}, "r²SCAN+rVV10": {"zero-point_energy_above_the_free_gas's_eV": 0.05, "gas's_wavenumbers_per_cm": ["soft", "soft", 130, 200, 220, 4370], "gas's_bonds_Å": [0.745], "nearest_contacts_Å": "H···H 2.56, H···H 2.69, H···O 2.80, H···H 2.82, H···H 3.07, H···O 3.12", "gas's_Bader_charge": 0.01, "from_its_centre_to_the_untouched_film's_nearest_atom_Å": 2.7, "film's_largest_move_Å": "H 0.08", "film's_strain_energy_eV": 0.0, "film's_bonds_changed": "none", "gas's_atoms_from_its_centre_Å": "H -0.29 -0.17 -0.17; H 0.29 0.17 0.17", "film's_atoms_within_4_Å_of_that_centre": "H 1.17 -2.32 -0.87; H 1.34 2.11 1.48; H -2.05 -0.94 1.89; O -1.89 -2.22 -1.18; O -1.88 2.53 0.40; O 0.04 2.87 -1.39; H -0.70 -1.39 2.95; H 1.78 0.94 2.74; Si -1.55 2.85 -1.15; O -2.21 1.71 -2.08; H -0.57 1.78 3.00; C 0.77 -3.22 -1.34; H 3.05 -0.88 -1.64; C -1.74 -1.62 2.69; C 2.01 1.92 2.32; Si -0.95 -3.50 -0.78; O -1.01 -3.69 0.83"}}, "cell 4": {"energy_above_the_free_gas_eV": {"r²SCAN+rVV10": -0.08, "rev-vdW-DF2": -0.08, "PBE0-D3(BJ)": -0.1, "r²SCAN": -0.03}, "r²SCAN+rVV10": {"zero-point_energy_above_the_free_gas's_eV": 0.05, "gas's_wavenumbers_per_cm": ["soft", 130, 150, 190, 230, 4380], "gas's_bonds_Å": [0.745], "nearest_contacts_Å": "H···O 2.82, H···H 2.87, H···O 2.89, H···H 2.91, H···H 2.95, H···H 3.01", "gas's_Bader_charge": 0.0, "from_its_centre_to_the_untouched_film's_nearest_atom_Å": 3.03, "film's_largest_move_Å": "H 0.07", "film's_strain_energy_eV": 0.0, "film's_bonds_changed": "none", "gas's_atoms_from_its_centre_Å": "H -0.18 -0.19 -0.27; H 0.18 0.19 0.27", "film's_atoms_within_4_Å_of_that_centre": "H 2.81 -1.05 0.37; H -2.08 2.18 -0.54; O -1.08 0.51 -2.84; O 2.41 1.93 -0.34; H -0.59 2.36 1.98; H -3.09 0.73 -0.59; H -0.26 0.99 3.07; O 1.28 -0.61 -3.05; H 1.07 2.02 2.49; C 0.02 2.02 2.82; Si 0.42 0.72 -3.38; O 1.12 1.97 -2.68; H 3.00 -0.11 1.86; C -2.91 1.70 -1.07; C 3.48 -0.37 0.91; Si 1.73 2.85 -1.49; O 0.54 3.71 -0.82; Si 3.80 1.13 -0.10; Si -2.39 1.50 -2.82"}}, "cell 5": {"energy_above_the_free_gas_eV": {"r²SCAN+rVV10": -0.09, "rev-vdW-DF2": -0.11, "PBE0-D3(BJ)": -0.12, "r²SCAN": -0.02}, "r²SCAN+rVV10": {"zero-point_energy_above_the_free_gas's_eV": 0.04, "gas's_wavenumbers_per_cm": ["soft", "soft", 140, 160, 190, 4360], "gas's_bonds_Å": [0.745], "nearest_contacts_Å": "H···H 2.78, H···O 2.85, H···H 2.88, H···O 2.93, H···H 3.07, H···O 3.15", "gas's_Bader_charge": 0.0, "from_its_centre_to_the_untouched_film's_nearest_atom_Å": 2.8, "film's_largest_move_Å": "H 0.10", "film's_strain_energy_eV": 0.0, "film's_bonds_changed": "none", "gas's_atoms_from_its_centre_Å": "H 0.19 -0.26 -0.19; H -0.19 0.26 0.19", "film's_atoms_within_4_Å_of_that_centre": "H -2.24 1.01 -1.53; H 0.34 2.52 -1.52; H 1.96 1.00 2.26; O 0.74 -3.00 0.71; O 0.55 -1.82 -2.55; O -1.25 -2.93 -1.05; H 1.80 -0.58 3.03; Si -0.74 -3.54 0.35; C -2.37 1.70 -2.37; H -1.83 2.62 -2.15; Si 0.91 -0.73 -3.69; O -0.31 0.30 -3.85; C 2.37 0.36 3.04; O -1.77 -3.11 1.52; O 2.21 0.11 -3.22; Si -0.63 -2.92 -2.54; C 0.77 3.53 -1.57; H -2.42 3.09 0.64; H 1.58 3.58 -0.84"}}}, "run_times": ["r²SCAN+rVV10 relaxation and vibrations of the free gas, in VASP (2 atoms): 198 s on 16 vCPUs (AMD EPYC).", "single points in r²SCAN+rVV10, then rev-vdW-DF2, then r²SCAN, then PBE0-D3(BJ), in VASP, 16 runs (2 to 146 atoms): 162 to 2,535 s each on 16 vCPUs (AMD EPYC, Intel Xeon).", "r²SCAN+rVV10 relaxation of the film alone, in VASP, 5 runs (144 atoms): 348 to 709 s each on 16 vCPUs (AMD EPYC, Intel Xeon).", "the search for sites and paths with the learned potential PET-MAD-S 1.6, 5 runs (146 atoms): 2,040 to 10,675 s each on 16 vCPUs (AMD EPYC).", "r²SCAN+rVV10 relaxation of the gas at a site, in VASP, 20 runs (146 atoms): 238 to 744 s each on 16 vCPUs (AMD EPYC, Intel Xeon).", "r²SCAN+rVV10 search for the saddle at a top, in VASP, 79 runs (146 atoms): 397 to 3,431 s each on 16 vCPUs (AMD EPYC, Intel Xeon).", "r²SCAN+rVV10 relaxations from both sides of the highest top, in VASP, 5 runs (146 atoms): 879 to 2,476 s each on 16 vCPUs (AMD EPYC, Intel Xeon).", "single points in r²SCAN+rVV10, in VASP, 10 runs (144 atoms): 415 to 616 s each on 16 vCPUs (AMD EPYC, Intel Xeon).", "r²SCAN+rVV10 vibrations of the gas in the held film, in VASP, 10 runs (146 atoms): 612 to 1,260 s each on 16 vCPUs (AMD EPYC, Intel Xeon)."]}